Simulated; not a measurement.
{"formula": "LaHg2", "space_group": "P6/mmm", "property": "magnetic moments under pressure", "method": {"name": "r²SCAN, from cells of slightly less and more volume with the shape and atoms relaxed, at 0 K", "program": "dft", "known_error": "In our tests of r²SCAN on three strongly magnetic metals, the net moment's fall with pressure was within 12% of the measured one in two of them, but three times too small in YFe₂, and in 29 crystals whose d ln m/d ln V was 1 or more, another meta-GGA found no magnetic order in half, and typically differed by a factor of two in the rest."}, "notes": ["The values leave out spin–orbit coupling.", "The remaining notes are on the crystal's structure and ground state.", "A measured crystal that otherwise matches it is reported with a distortion to a lower symmetry, which the calculated one lacks."], "caution": "The crystal's structure or ground state is in some doubt; see the notes after the results.", "structure": {"cell": {"a": 5.016, "c": 3.654}, "sites": [["La", "1a", 0, 0, 0], ["Hg", "2d", "1/3", "2/3", 0.5]], "relaxed_in": "r²SCAN", "starting_structure": "a calculated one from the Materials Project"}, "values": {"log_moment_slope_with_log_volume": -2.15, "hydrostatic_bulk_modulus_GPa": 52.7}, "ground_state": {"method": "r²SCAN", "program": "dft", "energy_above_hull_meV_per_atom": 0, "magnetic_order": "ferromagnetic"}, "notes_on_the_results": {"notes": ["With 2% less and more volume (steps of 0.02 in ln V), and the shape and atoms relaxed, in the same magnetic order, the pressure changes by +1.09 and −1.02 GPa, which is a bulk modulus of 52.7 GPa. Each 1% of volume changes a by 0.12% and c by 0.75%.", "The integral of the spin density's size, which is 0.08 μB per atom, changes by +4.49% when squeezed and by −4.12% when stretched, so d ln m/d ln V is −2.15. The net moment changes by +0.012 and −0.011 μB per formula unit.", "The remaining notes are on the crystal's structure and ground state.", "DFT often gives a metal weak moments that the real one lacks, so this one's may not be real."]}, "run_times": {"this_property": ["r²SCAN relaxation in a fixed cell, 7 runs (3 atoms, 3,042 k-points, spin-polarised, 1 step): 9 to 11 s each on 16 vCPUs (AMD EPYC), summing to 71 s."]}}